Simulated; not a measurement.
{"material": "Ti2AlN", "space_group": "P6_3/mmc (194)", "method": "Plane-wave PAW DFT in our DFT code, on a perfect, fully ordered crystal, which may really be disordered, or stable only at another pressure or temperature. The main method, r²SCAN, relaxed it at 0 K within its space group, and searched its primitive cell for a lower electronic or magnetic state. Its Fermi surface is in r²SCAN, PBEsol, LAK (the meta-GGA of Lebeda, Aschebrock and Kümmel) and HSE06, all from that structure and any moments, with no further search. Spin–orbit coupling is left out unless it's named. The interpolated bands were cut into sheets at a row of energies, for a thermal mean at 295 K, and Chambers's formula was summed over the electrons' semiclassical orbits on them, without magnetic breakdown. Except in any section on phonons, the scattering isn't calculated. Every state is assumed to have either the same mean free path λ or the same relaxation time, whose size then cancels from the weak-field Hall coefficient.", "definitions": "The Hall tensor R is that of E = (R B) × J, and is negative for electrons. Its mean is a third of its trace. The Hall density is 1/|eR|, from that mean, and counts the carriers only for a single round pocket. ρλ is the resistivity times an equal path, and its mean is that of the mean conductivity. The Hall mobility is the size of the mean R over the mean resistivity, so in an anisotropic metal it mixes directions. It's left out where the anisotropy is extreme, or puts it above the mobility for every choice of axes. The ballistic conductance is per area of the named plane. x lies along a, y in the plane of a and b, and z at right angles to both.", "tests": "Our tests, as shares of a Hall tensor's largest component (or of 0.5e-10 m³/C, if that is more), for assumed scattering: in the main method, finer meshes and sheets moved about 4,000 metals' tensors at 0 K by a median 0.3%, about one in 100 by over 10%, and the worst by 56%. Our own sum over the triangles stands in for the orbits where the usual sheets failed, where ρλ differs over tenfold between directions, or where the tensors at 0 and 295 K lie very far apart. In PBEsol, VASP with BoltzTraP2 repeated 131 cells of up to 8 atoms within a median 2.5% for equal paths and 5% for equal times, though a tenth were over about 20% off, and the worst 73%. The finer settings moved the mean transverse magnetoresistance at 100 T nm by a median 0.3% of itself and up to 20%, where it's over 0.001%. HSE06's k-mesh is twice as coarse as the others', and neither it nor the phonons' meshes were tested.", "lab_check": "Our Hall coefficients missed their lab check, which was fixed beforehand for equal paths. In 15 nonmagnetic compounds at room temperature, two of them silicides and none an aluminide, the main method's differed from the measured ones by a median 59%, with one sign wrong, and 5 of 14 elements' signs were wrong too. For equal times the compounds' differed by 57%, with no sign wrong. With the phonons' own scattering they differed by 39%, with no sign wrong, in the 14 that gave a value. Most of the measurements are of films or were read off figures, and three doubtful ones were left out. Other studies of three of our worst misses, which we looked for only afterwards, differ from those used by up to tenfold and lie nearer to ours, so these figures may overstate our errors up to twofold.", "series": ["Crystals in P6_3/mmc with 2 N, 4 Ti and 2 X in the primitive cell: Hall coefficients"], "doubts": ["Some of these results are doubtful; see the notes after them."], "with_the_phonons'_scattering": {"method": "The linearised Boltzmann equation was solved at 295 K, at each functional's own 0 K lattice and without spin–orbit coupling, with harmonic phonons and their couplings from density-functional perturbation theory. It leaves out thermal expansion, anharmonicity, defects and all other scattering. The mean free path is ρλ over the resistivity, averaged over three axes.", "by_method": {"r²SCAN": {"Hall_coefficient_1e-10_m3_C": {"field along a": -2.15, "field along c": -1.68, "mean": -2.0}, "resistivity_uohm_cm": {"along a": 15.8, "along c": 23.8, "mean": 17.8}, "mean_free_path_nm": 7.72, "Hall_mobility_cm2_V_s": 11.0, "cell_lengths_A": [2.977, 2.977, 13.62]}}, "the_resistivity's_lab_check": "This method missed its lab check. At room temperature the main method differed from the measured phonon-limited resistivities of 10 compounds by a factor of 1.6 on average (7 too low). Studies of one compound can differ by 70%. It differed from 16 less certain values, most of which include defects' resistance, by a factor of 1.9 on average (15 too low)."}, "Hall_coefficient_at_295_K_for_assumed_scattering_1e-10_m3_C": {"r²SCAN": {"equal_mean_free_paths": {"field along a": -0.206, "field along c": -2.45, "mean": -0.953}, "equal_relaxation_times": {"field along a": -2.29, "field along c": -2.54, "mean": -2.37}}, "PBEsol": {"equal_mean_free_paths": {"field along a": -0.664, "field along c": -3.1, "mean": -1.48}, "equal_relaxation_times": {"field along a": -3.2, "field along c": -3.23, "mean": -3.21}}, "LAK": {"equal_mean_free_paths": {"field along a": -0.083, "field along c": -2.2, "mean": -0.79}, "equal_relaxation_times": {"field along a": -1.91, "field along c": -2.14, "mean": -1.99}}, "HSE06": {"equal_mean_free_paths": {"field along a": -0.241, "field along c": -2.93, "mean": -1.14}, "equal_relaxation_times": {"field along a": -2.19, "field along c": -2.46, "mean": -2.28}}}, "its_mean_for_equal_paths": {"sign": "All 4 methods with a value have it negative, though they share that assumption.", "range_across_methods_1e-10_m3_C": 0.69, "as_percent_of_their_mean_size": 63.0}, "from_that_mean": {"r²SCAN": {"sign": "as of electrons", "Hall_density_1e22_per_cm3": 6.55, "Hall_density_per_atom": 0.855, "Hall_mobility_for_each_nm_of_path_cm2_V_s": 0.692}, "PBEsol": {"sign": "as of electrons", "Hall_density_1e22_per_cm3": 4.22, "Hall_density_per_atom": 0.552, "Hall_mobility_for_each_nm_of_path_cm2_V_s": 1.03}, "LAK": {"sign": "as of electrons", "Hall_density_1e22_per_cm3": 7.9, "Hall_density_per_atom": 1.03, "Hall_mobility_for_each_nm_of_path_cm2_V_s": 0.58}, "HSE06": {"sign": "as of electrons", "Hall_density_1e22_per_cm3": 5.49, "Hall_density_per_atom": 0.718, "Hall_mobility_for_each_nm_of_path_cm2_V_s": 0.802}}, "by_band_in_r²SCAN_for_equal_paths": {"about": "The bands near the Fermi level, upwards in energy, but for those with next to no part. Two that a screw axis sticks together on a face of the zone count as one.", "bands": [{"percent_of_the_conductivity": 7.0, "part_of_the_mean_Hall_coefficient_1e-10_m3_C": 0.664}, {"percent_of_the_conductivity": 37.3, "part_of_the_mean_Hall_coefficient_1e-10_m3_C": 1.23}, {"percent_of_the_conductivity": 55.7, "part_of_the_mean_Hall_coefficient_1e-10_m3_C": -2.85}]}, "magnetoresistance": {"about": "The rise of the resistivity in a field, in % and to no finer than 0.001, for equal paths. It depends only on the field times the path. A mean is over fields and currents along x, y and z. These values have no lab check.", "transverse_mean": {"r²SCAN": {"100 T nm": 1.0, "1000 T nm": 33.0}, "PBEsol": {"100 T nm": 1.2, "1000 T nm": 36.0}, "LAK": {"100 T nm": 0.95, "1000 T nm": 32.0}, "HSE06": {"100 T nm": 1.2, "1000 T nm": 35.0}}, "longitudinal_mean": {"r²SCAN": {"100 T nm": 0.41, "1000 T nm": 11.0}, "PBEsol": {"100 T nm": 0.48, "1000 T nm": 12.0}, "LAK": {"100 T nm": 0.38, "1000 T nm": 11.0}, "HSE06": {"100 T nm": 0.46, "1000 T nm": 12.0}}, "in_r²SCAN_at_100_T_nm": {"field along x": {"current along x": 0.47, "current along y": 0.92, "current along z": 0.76}, "field along y": {"current along x": 0.92, "current along y": 0.47, "current along z": 0.77}, "field along z": {"current along x": 1.4, "current along y": 1.4, "current along z": 0.31}}}, "Fermi_surface": {"r²SCAN": {"rho_lambda_1e-16_ohm_m2": {"along a": 13.5, "along c": 14.3, "mean": 13.8}, "mean_speed_1e5_m_s": 4.33, "ballistic_conductance_1e15_S_m2": {"(0001)": 0.477, "(10-10)": 0.525, "(11-20)": 0.526, "(10-11)": 0.538}}, "PBEsol": {"rho_lambda_1e-16_ohm_m2": {"along a": 14.4, "along c": 14.3, "mean": 14.4}, "mean_speed_1e5_m_s": 4.04, "ballistic_conductance_1e15_S_m2": {"(0001)": 0.473, "(10-10)": 0.497, "(11-20)": 0.498, "(10-11)": 0.51}}, "LAK": {"rho_lambda_1e-16_ohm_m2": {"along a": 13.2, "along c": 14.5, "mean": 13.6}, "mean_speed_1e5_m_s": 4.54, "ballistic_conductance_1e15_S_m2": {"(0001)": 0.476, "(10-10)": 0.534, "(11-20)": 0.536, "(10-11)": 0.548}}, "HSE06": {"rho_lambda_1e-16_ohm_m2": {"along a": 14.0, "along c": 14.5, "mean": 14.2}, "mean_speed_1e5_m_s": 5.33, "ballistic_conductance_1e15_S_m2": {"(0001)": 0.472, "(10-10)": 0.508, "(11-20)": 0.509, "(10-11)": 0.521}}}, "at_0_K": {"Hall_coefficient_1e-10_m3_C": {"r²SCAN": {"equal_mean_free_paths": {"field along a": -0.242, "field along c": -2.4, "mean": -0.961}, "equal_relaxation_times": {"field along a": -2.23, "field along c": -2.58, "mean": -2.35}}}, "largest_change_of_a_component_with_finer_meshes_and_sheets_in_r²SCAN": {"equal_mean_free_paths": {"1e-10_m3_C": 0.004, "percent_of_the_largest_component": 0.2}, "equal_relaxation_times": {"1e-10_m3_C": 0.011, "percent_of_the_largest_component": 0.4}}}, "copper_calculated_likewise": {"Hall_coefficient_at_295_K_1e-10_m3_C": {"with_the_phonons'_scattering": {"r²SCAN": -0.399, "PBEsol": -0.389, "RPBE": -0.477}, "equal_mean_free_paths": {"r²SCAN": -0.357, "PBEsol": -0.358, "LAK": -0.35, "HSE06": -0.375}, "equal_relaxation_times": {"r²SCAN": -0.452, "PBEsol": -0.453, "LAK": -0.444, "HSE06": -0.472}}, "transverse_magnetoresistance_at_100_T_nm_percent": {"r²SCAN": 0.027, "PBEsol": 0.027, "LAK": 0.027, "HSE06": 0.028}}, "structure_in_r²SCAN": {"conventional_cell": {"lengths_A": [2.9768, 2.9768, 13.6203], "angles_deg": [90.0, 90.0, 120.0]}, "primitive_vectors_A": [[2.9768, 0.0, 0.0], [-1.4884, 2.578, 0.0], [0.0, 0.0, 13.6203]], "fractional_sites": [["Ti", 0.3333, 0.6667, 0.0856], ["Ti", 0.6667, 0.3333, 0.5856], ["Ti", 0.6667, 0.3333, 0.9144], ["Ti", 0.3333, 0.6667, 0.4144], ["Al", 0.3333, 0.6667, 0.75], ["Al", 0.6667, 0.3333, 0.25], ["N", 0.0, 0.0, 0.0], ["N", 0.0, 0.0, 0.5]]}, "notes_on_the_results": {"doubts": ["In r²SCAN its bands' parts of the mean Hall coefficient for equal paths nearly cancel, so unequal scattering could change even its sign."]}, "run_times": ["r²SCAN relaxation of the crystal, with a search for lower electronic states, in our DFT code (8 atoms): 102 s on 32 vCPUs (Intel Xeon).", "r²SCAN Fermi sheets at 295 K, with their orbits in a magnetic field, in our DFT code (8 atoms): 171 s on 16 vCPUs (AMD EPYC).", "r²SCAN Fermi sheets at 0 K, with their orbits in a magnetic field, in our DFT code, 2 runs (8 atoms): 29 to 35 s each on 16 vCPUs (AMD EPYC, Intel Xeon).", "PBEsol Fermi sheets at 295 K, with their orbits in a magnetic field, in our DFT code (8 atoms): 135 s on 16 vCPUs (Intel Xeon).", "LAK Fermi sheets at 295 K, with their orbits in a magnetic field, in our DFT code (8 atoms): 149 s on 16 vCPUs (Intel Xeon).", "HSE06 Fermi sheets at 295 K, with their orbits in a magnetic field, in our DFT code (8 atoms): 351 s on 16 vCPUs (Intel Xeon).", "r²SCAN phonons and their Hall coefficient, in our DFT code (8 atoms): 2,320 s on 32 vCPUs (AMD EPYC 9755)."]}